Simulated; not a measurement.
{"formula": "BaY2O4", "space_group": "Cmcm", "property": "lattice thermal conductivity", "of": {"temperature_K": 300}, "method": {"name": "the phonons' Boltzmann equation with three-phonon, four-phonon and isotope scattering, and wave-like tunnelling between branches, on forces from r²SCAN", "program": "The DFT code, phono3py 4.13 and FourPhonon 1.3, with our own scripts for the force constants", "known_error": "In our test of r²SCAN near 300 K on 44 crystals that are bonded in three dimensions, it lay typically 13% above single crystals' measured values and 50% above polycrystals', and one in ten was off by a factor of 2."}, "notes": ["The crystal is taken as perfectly ordered, and any mixing of its elements on one kind of site, as in a solid solution, would usually lower the conductivity, and greatly if their masses differ widely.", "The conductivity is a mean over directions, for the perfect lattice as it is at 0 K, whether or not that survives to this temperature.", "The force constants were fitted to the forces in 100 randomly displaced supercells, with Born charges found by perturbation theory with r²SCAN.", "The strongest bonds set the cubic forces' share, which says little of a loosely held atom.", "The carriers' medians are weighted by the heat that each mode carries, and that of the free path needn't be the product of the other two. These medians follow whichever modes still carry the heat, so more scattering can raise them.", "Branches are counted from the lowest at each wavevector.", "The phonons' mesh has 650 wavevectors, and a listed mode's share of the heat is that of all its equivalent wavevectors together. The modes nearest Γ also stand for the longer waves that the mesh misses, so their shares, and those of the lowest frequencies, depend on the mesh.", "Tunnelling between branches is in the conductivity, and is left out of the shares of the heat and of the medians.", "Wavevectors q are in the reciprocal axes of the conventional cell.", "The remaining notes are on the crystal's structure and ground state.", "The gap in r²SCAN is typically 20 to 30% too narrow, by our tests."], "caution": "Some of these results are doubtful; see the notes after them.", "values": {"conductivity_W_per_m_K": 7.1, "conductivity_by_axis_W_per_m_K": {"a": 9.5, "b": 5.5, "c": 6.3}, "isotopically_pure_conductivity_W_per_m_K": 7.1, "conductivity_in_100_nm_grains_W_per_m_K": 4.7, "conductivity_by_axis_within_one_100_nm_grain_W_per_m_K": {"a": 7.4, "b": 3.2, "c": 3.5}, "frequency_below_which_heat_is_carried_in_100_nm_grains_cm-1": {"50%": 90, "90%": 221}, "percent_of_heat_by_the_lowest_three_branches_in_100_nm_grains": 37, "lattice_thermal_diffusivity_mm2_per_s": 3.2, "isochoric_heat_capacity_MJ_per_m3_K": 2.23, "heat_carriers": {"median_free_path_nm": 34, "median_speed_km_per_s": 3.0, "median_lifetime_ps": 11, "percent_of_heat_capacity_that_carries_half_the_heat": 1.1}, "frequency_below_which_heat_is_carried_cm-1": {"50%": 66, "90%": 175}, "percent_of_heat_by_frequency_cm-1": {"0 to 25": 9, "25 to 50": 25, "50 to 75": 22, "75 to 100": 14, "100 to 125": 9, "125 to 150": 7, "150 to 175": 4, "175 to 200": 2, "200 to 225": 1, "225 to 250": 1, "over 250": 5}, "percent_of_heat_by_branch": {"1": 15, "2": 19, "3": 19, "4": 6, "5": 8, "6": 4, "7 to 42": 29}, "modes_that_carry_the_most_heat": [{"branch": 3, "at": "q = (0, 0, 1/5)", "equivalent_wavevectors": 2, "frequency_cm-1": 33, "speed_km_per_s": 5.7, "lifetime_ps": 78, "percent_of_heat": 3.5}, {"branch": 3, "at": "q = (0, 1/5, 0)", "equivalent_wavevectors": 2, "frequency_cm-1": 35, "speed_km_per_s": 5.8, "lifetime_ps": 66, "percent_of_heat": 3.1}, {"branch": 3, "at": "q = (0, 1/5, 1/5)", "equivalent_wavevectors": 4, "frequency_cm-1": 51, "speed_km_per_s": 6.0, "lifetime_ps": 31, "percent_of_heat": 2.8}, {"branch": 1, "at": "q = (0, 1/5, 1/5)", "equivalent_wavevectors": 4, "frequency_cm-1": 23, "speed_km_per_s": 2.7, "lifetime_ps": 110, "percent_of_heat": 2.0}, {"branch": 3, "at": "q = (1/13, 0, 1/5)", "equivalent_wavevectors": 4, "frequency_cm-1": 54, "speed_km_per_s": 5.6, "lifetime_ps": 22, "percent_of_heat": 2.0}, {"branch": 2, "at": "q = (1/13, 1/5, 1/5)", "equivalent_wavevectors": 8, "frequency_cm-1": 42, "speed_km_per_s": 3.6, "lifetime_ps": 30, "percent_of_heat": 1.9}, {"branch": 2, "at": "q = (0, 1/5, 0)", "equivalent_wavevectors": 2, "frequency_cm-1": 21, "speed_km_per_s": 3.6, "lifetime_ps": 100, "percent_of_heat": 1.9}, {"branch": 2, "at": "q = (0, 0, 1/5)", "equivalent_wavevectors": 2, "frequency_cm-1": 20, "speed_km_per_s": 3.5, "lifetime_ps": 110, "percent_of_heat": 1.9}], "heat_capacity_weighted_anharmonic_linewidth_percent_of_frequency": 2.2, "cubic_forces_at_classical_thermal_displacements_percent_of_harmonic": 15, "four_phonon_percent_of_heat_carrying_phonons_scattering": 6, "tunnelling_percent_of_conductivity": 5}, "measured": ["Measured on BaY2O4 (Pnma): thermal conductivity 3.9 W/(m K) (polycrystal, 88% dense, 298 K, laser flash with Neumann-Kopp heat capacity).", "Measured on BaY2O4 (orthorhombic, Pnma): thermal conductivity 3.1 W/(m K) (298 K)."], "structure": {"cell": {"a": 3.429, "b": 11.31, "c": 11.411}, "sites": [["Ba", "4c", 0, 0.1124, 0.25], ["Y", "8f", 0, 0.3656, 0.0708], ["O", "4a", 0, 0, 0], ["O", "4c", 0, 0.44, 0.25], ["O", "8f", 0, 0.261, 0.6022]], "relaxed_in": "r²SCAN", "starting_structure": "a calculated one from the Alexandria database"}, "ground_state": {"method": "r²SCAN", "program": "dft", "energy_above_hull_meV_per_atom": 44, "magnetic_order": "none"}, "notes_on_the_results": {"notes": ["The conductivity would be 6% higher without four-phonon scattering, and 1% lower in the relaxation-time approximation.", "Our own correction for the longest sound waves, which phono3py's mesh samples poorly, gives 11% of the conductivity.", "The grains' walls are taken to scatter every phonon. The conductivity in grains includes 0.32 W/(m K) of tunnelling, which was calculated again with the walls' scattering added to the modes' widths. The values by axis within one grain include tunnelling.", "Tunnelling isn't calculated again for the mean values without four-phonon scattering and with one isotope of each element, but is held at 0.32 W/(m K).", "By the fitted force constants, the lowest optical mode at Γ is 59 cm⁻¹, moving the atoms mostly along a, with 87% of its kinetic energy on Y and 13% on O; and the lowest mode of the waves that double the cell, at q = (0, 0, 1/2), is 37 cm⁻¹, moving the atoms mostly along a, with 53% of its kinetic energy on Y, 32% on Ba and 15% on O. Under 40 cm⁻¹ the fit can be off by tens of cm⁻¹, and can hide a weak instability. A mode can be low because its atoms are heavy, so these shares needn't show which atom is held most loosely.", "A separate calculation of its harmonic spectrum, by frozen waves, found no imaginary mode at its own wavevectors.", "The remaining notes are on the crystal's structure and ground state.", "The crystal lies 44 meV per atom above another structure of this formula, one from the Materials Project in space group Pnma."]}, "run_times": {"this_property": ["Drawing of randomly displaced supercells: 2 s on 4 vCPUs (AMD EPYC).", "r²SCAN single point, 50 runs: from 7 s (42 atoms, 4 k-points) to 21 s (56 atoms, 4 k-points) on 4 vCPUs (AMD EPYC), summing to 12 min.", "r²SCAN single point, 54 runs: from 6 s (70 atoms, 4 k-points) to 23 s (70 atoms, 12 k-points) on 16 vCPUs, summing to 9.0 min.", "r²SCAN DFPT permittivity and Born charges with their ground state (14 atoms, 48 k-points, further k-points of its own for the field's response): 13 s on 16 vCPUs (AMD EPYC).", "phono3py and FourPhonon, phonon Boltzmann transport with three-phonon scattering and randomly sampled four-phonon processes, after a fit of force constants to given forces (14 atoms, 650 three-phonon q-points): 5.1 min on 16 vCPUs (AMD EPYC).", "Together these used 4.6 vCPU-hours."]}}